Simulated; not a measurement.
{"formula": "BaHfH6", "space_group": "P2/c", "property": "refractive index and optical absorption", "method": {"name": "r²SCAN by independent particles, moved to HSE06's gap, without excitons, local fields, phonons or spin–orbit coupling", "program": "dft", "known_error": "In our tests on 54 crystals with direct gaps over 1.2 eV, it missed the refractive index measured below the gap by 3% on average, while Abbe numbers were about a quarter too high, and absorption near the edge was often only half the measured."}, "notes": ["The onsets share the error of HSE06's gap. In our tests on 150 semiconductors to which it gave 1 to 4 eV, HSE06 missed the measured gap by 0.3 eV on average, and was up to about 1 eV too narrow in ionic ones.", "Coordinates of k are in the reciprocal axes of the conventional cell.", "The remaining notes are on the crystal's structure and ground state.", "The gap in r²SCAN is typically 20 to 30% too narrow, by our tests."], "values": {"refractive_index_at_long_wavelengths": 2.19, "electronic_permittivity": 4.78, "refractive_index_at_589_nm": 2.28, "refractive_index_at_589_nm_by_polarisation": {"along b": 2.19, "nearly perpendicular to the bc plane": 2.29, "at 5° from c": 2.36}, "birefringence_at_long_wavelengths": 0.134, "birefringence_at_589_nm": 0.171, "abbe_number": 17, "onset_of_direct_absorption_at_1_per_μm_eV": 3.78, "onset_above_band_gap_eV": 0.17, "onset_of_direct_absorption_at_10_per_μm_eV": 4.03, "direct_absorption_at_589_nm_per_μm": 0, "efficiency_of_an_ideal_solar_cell_0.5_μm_thick_by_direct_absorption_percent": 0.3}, "structure": {"cell": {"a": 6.761, "b": 4.352, "c": 6.878, "beta": 116.86}, "sites": [["Ba", "2e", 0, 0.1351, 0.25], ["Hf", "2f", 0.5, 0.51, 0.25], ["H", "4g", 0.1905, 0.3541, 0.6613], ["H", "4g", 0.3154, 0.1595, 0.1143], ["H", "4g", 0.3935, 0.3232, 0.4491]], "relaxed_in": "r²SCAN", "starting_structure": "a guess, made by putting other elements into another crystal's structure, and relaxing or resizing it with learned potentials"}, "ground_state": {"method": "r²SCAN", "program": "dft", "energy_above_hull_meV_per_atom": 0, "magnetic_order": "none"}, "notes_on_the_results": {"notes": ["Every transition is moved up by 0.60 eV, which makes the least direct gap 3.78 eV, as in HSE06. The band gap in HSE06 is 3.61 eV, and without phonons nothing is absorbed between the two.", "The transition across r²SCAN's least direct gap, at a point near k = (0.3, 0.5, −0.59), is allowed: its Kane energy 2|p|²/m is 2.34 eV, as a mean over polarisations.", "Some polarisation reaches 1 per μm at 3.78 eV, and at 4.03 eV all of them do, a spread of 0.25 eV. The first polarisation lies at 13° from c and the last at 14° from a, 89° apart.", "Up to 11 eV, the mean ε₂, smoothed by 0.1 eV, has peaks of 4.9 at 4.7 eV, 6.3 at 5.7 eV and 4.7 at 8.6 eV."]}, "run_times": {"this_property": ["HSE06 single point with band energies (16 atoms, 45 k-points, bands at 11 k-points): 14 s on 16 vCPUs (Intel Xeon).", "r²SCAN single point with independent-particle optics (16 atoms, 96 k-points, 24-point k-mesh for the optics, 105 bands, k·p interpolation between the k-points): 51 s on 4 vCPUs (Intel Xeon).", "r²SCAN single point with independent-particle optics (16 atoms, 96 k-points, 1 k-point for the optics, 44 empty bands): 15 s on 4 vCPUs (Intel Xeon).", "Together these used 8.1 vCPU-minutes."]}}